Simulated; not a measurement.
{"material": "rutile TiO₂ with 1 Al for Ti and 1 interstitial Li in 16 formula units, in the lowest arrangement found, stress-free", "wanted": "its energy against competing phases", "series": ["rutile TiO₂ with 1 Al for Ti in 16 formula units, made neutral, in the lowest arrangement found, stress-free: what makes it neutral changes", "rutile TiO₂ with n times 1 Al for Ti and 1 interstitial Li, in the lowest arrangement found, stress-free: the share changes", "rutile TiO₂ with 1 M for Ti and 1 interstitial Li in 16 formula units, in the lowest arrangement found, stress-free: M changes"], "method": "Plane-wave PAW DFT in VASP 6.6.1 (a patched build, r10), at 0 K and without spin, in a neutral periodic cell, Ti₁₅AlLiO₃₂. It has a cutoff of 600 eV, mostly the GW potentials, a correction for Pulay stress, and 8 k-points, moved a quarter of a step off Γ. The learned potential PET-MAD relaxed all 5 distinct arrangements of the added and missing atoms. It then searched for distortions from 184 shaken starts, and PBEsol relaxed its lowest minimum. The arrangements had two searches, of which the second and longer favoured symmetric ones, and replaced the first only if PBEsol put it 3 meV per formula unit lower. Each functional relaxed the atoms and the lattice itself, and went on downhill wherever a vibration at Γ was unstable, alone or with a strain, whose stiffness was taken from the learned potential. So only distortions with this cell's period were tried. Each other phase has its own search and relaxations, in a cell and on a k-mesh of its own. HSE06's energies are for the r²SCAN+rVV10 structures, as PBEsol's on a fine k-mesh plus the hybrid's change from it on a coarse one.", "definitions": "A formula unit is that of the undoped host, TiO₂, with its share of any added or missing atoms. Energies have no zero-point or thermal part, and no surfaces. A cell's framework is the bonds of the cations on Ti's sites, up to 1.3 times each one's mean length. The cell counts as its phase while it keeps most of the ideal framework's bonds, gains few others, and keeps roughly its shape, so it may be tilted, distorted, or rebuilt around a dopant. Coordinations are Hoppe's effective ones.", "known_errors": ["Against measurements, where the first method is judged by marks that were set beforehand.", "The enthalpy from undoped rutile to anatase, brookite and α-PbO₂-type TiO₂, in r²SCAN+rVV10, PBEsol, the LDA and HSE06: 3 changes are off by 169%, 287%, 240% and 305% of their mean size (mark 50%); the sign is right in 0, 0, 0 and 0 of 3 (mark 100%). That misses.", "Every method here puts undoped anatase, brookite and α-PbO₂-type TiO₂ below rutile, though all three are measured to lie above it.", "In four cases, finer k-meshes moved these energies by up to 1.5 meV per formula unit (6% of that difference), and HSE06's by up to 4 meV (1% of that one).", "A doped cell is one arrangement, and not an average over them. So the arrangement, and the cell's shape, can decide the sign of a change, and of a trend with the share.", "The learned potential slightly favours polar forms. Of the first 135 cells that were searched again from another seed, two ended lower, by 1 and 4 meV per formula unit. "], "the anatase phase's energy over the rutile one's, in meV per formula unit": {"r²SCAN+rVV10": -13.7, "PBEsol": -65.1, "LDA": -41.4, "HSE06": -98.4, "methods_agree_on_the_sign": "yes"}, "changes": {"from": "rutile TiO₂, stress-free", "the anatase phase's energy over the rutile one's, in meV per formula unit": {"r²SCAN+rVV10": -9.4, "PBEsol": -2.3, "LDA": -6.8, "HSE06": -7.1, "methods_agree_on_the_sign": "yes"}}, "each_phase_in_r²SCAN+rVV10": {"rutile": {"space_group": "Cm", "a_b_c_A": [4.571, 4.635, 2.937], "volume_per_formula_unit_A3": 31.12, "mean_bond_A_and_coordination": {"Ti": [1.945, 5.7], "Al": [1.912, 6.0], "Li": [1.939, 5.0]}, "framework's_bonds": {"ideal": 96, "lost": 0, "new": 0}, "largest_shift_from_an_ideal_site_A": 0.28, "HSE06_gap_eV": 3.5}, "anatase": {"space_group": "C2", "a_b_c_A": [3.783, 3.783, 9.453], "volume_per_formula_unit_A3": 33.83, "mean_bond_A_and_coordination": {"Ti": [1.946, 5.9], "Al": [1.909, 6.0], "Li": [1.876, 4.0]}, "framework's_bonds": {"ideal": 96, "lost": 0, "new": 0}, "largest_shift_from_an_ideal_site_A": 0.08, "HSE06_gap_eV": 3.68}}, "run_times": ["a search with the learned potential PET-MAD, 2 runs (49 atoms): 233 to 244 s each on 16 vCPUs (AMD EPYC, Intel Xeon).", "a search with the learned potential PET-MAD, 2 runs (49 atoms): 306 to 547 s each on 32 vCPUs (AMD EPYC).", "PBEsol relaxation in VASP, 9 runs (49 atoms): 229 to 690 s each on 32 vCPUs (AMD EPYC, Intel Xeon).", "PBEsol forces on displaced atoms in VASP, 21 runs (49 atoms): 920 to 2,742 s each on 32 vCPUs (AMD EPYC, Intel Xeon).", "r²SCAN+rVV10 relaxation in VASP, 2 runs (49 atoms): 1,334 to 1,848 s each on 32 vCPUs (AMD EPYC).", "PBEsol permittivity and Born charges by perturbation theory in VASP, 3 runs (49 atoms): 1,872 to 4,316 s each on 32 vCPUs (AMD EPYC).", "r²SCAN+rVV10 forces on displaced atoms in VASP, 10 runs (49 atoms): 808 to 1,829 s each on 32 vCPUs (AMD EPYC, Intel Xeon).", "r²SCAN+rVV10 relaxation under constant forces in VASP, 2 runs (49 atoms): 1,048 to 1,867 s each on 32 vCPUs (Intel Xeon).", "r²SCAN+rVV10 levels on a fine mesh in VASP (49 atoms): 1,550 s on 32 vCPUs (AMD EPYC).", "PBEsol relaxation under constant forces in VASP (49 atoms): 1,127 s on 32 vCPUs (AMD EPYC).", "PBEsol levels on a fine mesh in VASP, 3 runs (49 atoms): 856 to 1,198 s each on 32 vCPUs (AMD EPYC, Intel Xeon).", "LDA relaxation in VASP, 2 runs (49 atoms): 295 to 744 s each on 32 vCPUs (AMD EPYC, Intel Xeon).", "LDA forces on displaced atoms in VASP, 10 runs (49 atoms): 126 to 2,061 s each on 32 vCPUs (AMD EPYC, Intel Xeon).", "LDA permittivity and Born charges by perturbation theory in VASP (49 atoms): 3,114 s on 32 vCPUs (AMD EPYC).", "LDA relaxation under constant forces in VASP (49 atoms): 721 s on 32 vCPUs (AMD EPYC).", "LDA levels on a fine mesh in VASP (49 atoms): 845 s on 32 vCPUs (AMD EPYC).", "HSE06 single point in VASP, 2 runs (49 atoms): 1,559 to 2,676 s each on 32 vCPUs (AMD EPYC).", "dielectric-dependent hybrid single point in VASP (49 atoms): 2,059 s on 32 vCPUs (AMD EPYC)."]}